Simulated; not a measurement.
{"formula": "CaNiIn4", "space_group": "Pmma", "property": "plasma frequency and Fermi velocity", "method": {"name": "r²SCAN", "program": "The DFT code and BoltzTraP2 26.3.1", "known_error": "In our tests on 28 metals, its plasma frequencies missed the measured ones by 13% in the median and were mostly too high, most of all in the magnets Fe and FeSn, at 1.7 and 2.6 times the measured."}, "notes": ["BoltzTraP2 interpolated the bands from 353 irreducible k-points. The sums over the Fermi surface are at 300 K, without spin–orbit coupling. The plasma frequency is Drude's, unscreened. All electrons are taken to have one mean free path λ, which isn't calculated. Correlations that make electrons heavier are left out."], "caution": "The crystal's structure or ground state is in some doubt; see the notes after the results.", "values": {"plasma_frequency_eV": 3.94, "rms_fermi_velocity_1e5_m_per_s": 6.25, "resistivity_times_mean_free_path_1e-16_ohm_m2": 21.6, "lowest_plasma_frequency_eV": 3.18, "highest_plasma_frequency_eV": 4.35, "resistivity_times_mean_free_path_along_best_axis_1e-16_ohm_m2": 18.5, "resistivity_times_mean_free_path_along_worst_axis_1e-16_ohm_m2": 30.1}, "structure": {"cell": {"a": 8.449, "b": 4.27, "c": 7.473}, "sites": [["Ca", "2e", 0.25, 0, 0.3984], ["Ni", "2e", 0.25, 0, 0.8104], ["In", "2a", 0, 0, 0], ["In", "2f", 0.25, 0.5, 0.0678], ["In", "4j", 0.0698, 0.5, 0.6889]], "relaxed_in": "r²SCAN", "starting_structure": "a calculated one from the Alexandria database"}, "ground_state": {"method": "r²SCAN", "program": "dft", "energy_above_hull_meV_per_atom": 59, "magnetic_order": "none"}, "notes_on_the_results": {"notes": ["The plasma frequency is 4.35 eV along b, 4.20 along a and 3.18 along c, with a root mean square of 3.94. On their own k-mesh, these sums have 0.34 states per eV and atom at the Fermi level.", "The resistivity times λ is 18.5 × 10⁻¹⁶ Ω m² along a, 19.4 along b and 30.1 along c, with a harmonic mean of 21.6.", "The remaining notes are on the crystal's structure and ground state.", "Another structure of this formula, a measured one (COD 1528112) in space group Cmcm, lies 45 meV per atom below the crystal."]}, "run_times": {"this_property": ["r²SCAN single point with band energies, 5 runs (12 atoms, 168 k-points): from 13 s (bands at 320 k-points) to 30 s (bands at 353 k-points) on 16 vCPUs, summing to 1.7 min.", "BoltzTraP2, band interpolation and Boltzmann transport, 3 runs (12 atoms, 7 bands): from 5 s (60 irreducible k-points) to 6 s (353 irreducible k-points) on 4 vCPUs (AMD EPYC), summing to 17 s.", "Together these used 28 vCPU-minutes."]}}